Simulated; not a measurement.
{"formula": "YRu", "space_group": "P6_3/mmc", "property": "optical response and colour of a metal", "method": {"name": "r²SCAN", "program": "dft", "known_error": "In our tests on 21 metals, its reflectance near 633 nm missed the measured one by 4 percentage points in the median, but by 19 to 28 in copper, TiN and AuAl₂, and in an earlier test by 38 in VN."}, "notes": ["The spectrum is that of independent particles, without local fields or spin–orbit coupling. The free electrons' damping isn't calculated, but taken as 0.1 eV. The transitions between bands are smeared by 0.1 eV, and their lifetimes, which would smooth peaks and dips, are left out.", "A reflectance is a flat surface's at normal incidence, and the colour is that of its mirror reflection in daylight. They and ε are means over polarisations. The film is free-standing and has that mean ε, and the sunlight is AM1.5G. The sphere is far smaller than the wavelength, and a value for a range is a mean over photon energy.", "The lowest plasmon is taken as the first energy at which ε₁ rises through zero with an ε₂ under 2, or under 5 if that zero is sharp. The strongest peak of energy loss can lie far higher. Over 8 eV ε₁ often grazes zero, so the plasmon can be many eV wide, and another zero could have counted. Its energy hasn't been tested against measurement."], "values": {"unscreened_plasma_energy_of_free_electrons_eV": 5.35, "least_unscreened_plasma_energy_over_polarisations_eV": 2.63, "polarisation_of_plasmon_and_onset": "along c", "lowest_plasmon_eV": 11.25, "interband_onset_eV": null, "reflectance_percent": {"450 nm": 57, "550 nm": 52, "633 nm": 53, "650 nm": 52}, "permittivity_at_633_nm": {"ε1": 6.1, "ε2": 22}, "interband_ε2": {"0.5 eV": 7.4, "0.75 eV": 9.8, "1 eV": 12, "1.25 eV": 12, "1.5 eV": 9.7, "2 eV": 21, "3 eV": 19, "5 eV": 6.9}, "colour_CIELAB": {"L*": 78, "a*": 1, "b*": -4, "C*": 4}, "sunlight_absorbed_by_an_opaque_piece_percent": 46, "daylight_through_a_10_nm_film_percent": 24, "width_of_hyperbolic_range_eV": 0.0, "absorption_of_a_small_sphere_in_water_um2_per_um3": {"400 to 700 nm": 9.8, "700 to 1350 nm": 4.8}, "mean_interband_ε2_from_800_to_2500_nm": 10}, "structure": {"cell": {"a": 4.711, "c": 4.779}, "sites": [["Y", "2c", "1/3", "2/3", 0.25], ["Ru", "2a", 0, 0, 0]], "relaxed_in": "r²SCAN", "starting_structure": "a calculated one from the Open Quantum Materials Database"}, "ground_state": {"method": "r²SCAN", "program": "dft", "energy_above_hull_meV_per_atom": 42, "magnetic_order": "none"}, "notes_on_the_results": {"notes": ["The free electrons' plasma energy is 5.35 eV (2.6 across c and 8.5 along c). The plasmon is given for light polarised along c, where the crystal conducts best. That polarisation's ε₁ first rises through zero at 1.53 eV, but with an ε₂ of 11 that is too damped to count as a plasmon. The lowest zero that is sharp, or has little loss, is the plasmon at 11.25 eV.", "Up to 8 eV, the mean ε₂ of the transitions between bands has local peaks of 23 at 1.9 eV and 23 at 2.6 eV. For light polarised along c, the ε₂ of the transitions between bands is already over 1 at 0.3 eV, the lowest energy that is looked at, so no onset is given. A clear window, in which it stays under 1 just above the plasmon, is looked for only where the plasmon lies under 5 eV.", "At 633 nm, by axis, ε is 14 + 16i across c and −10 + 35i along c. Depending on the polarisation, it reflects 45% across c and 68% along c, a contrast of 22 points by the unrounded values.", "Between 0.5 and 5 eV, a small sphere of it in water absorbs with its most prominent peak at 1.48 eV, where its cross-section for each volume is 9.6 μm² per μm³ and ε is −4.1 + 9.1i for the polarisation that absorbs most. By 5 eV that cross-section has risen further, to 70. The sphere's plasmon needs ε₁ near −3.5 and a small ε₂.", "From 1.86 eV to 3.14 eV, ε₁ is negative for one polarisation and positive for another, and that is the widest of several such stretches. But to count as hyperbolic it has to be larger in size than ε₂ in both, and no such range is 0.05 eV wide. Within that stretch it comes nearest at 2.12 eV, where ε is 14 + 14i across c and −14 + 23i along c."]}, "run_times": {"this_property": ["r²SCAN single point with independent-particle optics (4 atoms, 9×9×9 k-mesh, 75 bands, k·p interpolation between the k-points): 52 s on 4 vCPUs (Intel Xeon)."]}}